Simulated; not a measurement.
{"formula": "Ta6AlGe", "space_group": "Pm-3", "property": "relaxed structure and formation energy", "method": {"name": "r²SCAN", "program": "dft", "known_error": "On alloys and other crystals with few anions or none in our tests, it missed measured formation enthalpies by 0.05 eV per atom and volumes by 1.5% on average. Its competing phases and elements may have used any of our builds. Put on one zero, their energies agreed within 0.13 meV per atom in nine of ten, but about one magnetic run in fifty ended in another state."}, "notes": ["A learned potential took the relaxation's first steps, and DFT finished it. No distortion of lower symmetry was looked for, except any that an order of spins or orbitals brings, so the crystal may be unstable against one.", "The values with spin–orbit coupling rest on a further run, with no atom moved. All the others leave it out.", "The hull is built from a list of measured and predicted phases of these elements, in the same method. Most of those were relaxed by a learned potential and then loosely by DFT, which in a few left the potential's cell as it was.", "In our tests the cohesive energies of 22 transition metals missed by 0.4 eV per atom on average, and a compound carries its elements' errors in proportion.", "The states at the Fermi level are averaged over about 0.1 eV.", "The formation energy is relative to bcc Ta, fcc Al and diamond Ge.", "Our list of phases has no other structure of this formula, so none was compared."], "values": {"formation_energy_eV_per_atom": -0.18, "energy_above_hull_meV_per_atom": 99, "cohesive_energy_eV_per_atom": 7.08, "band_gap_eV": 0.0, "states_at_fermi_level_per_eV_per_atom": 1.33, "unenhanced_sommerfeld_coefficient_mJ_per_K2_per_mol_of_atoms": 3.13, "density_g_per_cm3": 14.29, "volume_Å3_per_atom": 17.21, "magnetic_order": "none", "formation_energy_with_spin_orbit_eV_per_atom": -0.185, "band_gap_with_spin_orbit_eV": 0.0, "states_at_fermi_level_with_spin_orbit_per_eV_per_atom": 1.34, "dimensions_of_bonding": 3, "is_polar": false, "nearest_neighbours_Å": {"Ta–Ta": 2.57, "Ta–Al": 2.88, "Ta–Ge": 2.89}, "neighbours": {"Ta": "10 Ta (1 at 2.57, 1 at 2.59 and 8 at 3.16 Å), 2 Al at 2.88 Å and 2 Ge at 2.89 Å", "Al": "12 Ta at 2.88 Å [icosahedron]", "Ge": "12 Ta at 2.89 Å [icosahedron]"}, "lowest_mixture_of_other_formulas": [{"formula": "Ta3Ge", "space_group": "P4_2/n", "share_of_atoms": 0.5, "formation_energy_eV_per_atom": -0.329, "structure_is_from": "the Materials Project"}, {"formula": "Ta2Al", "space_group": "P4_2/mnm", "share_of_atoms": 0.3, "formation_energy_eV_per_atom": -0.302, "structure_is_from": "the Materials Project"}, {"formula": "Ta7Al", "space_group": "F4_132", "share_of_atoms": 0.2, "formation_energy_eV_per_atom": -0.124, "structure_is_from": "our own calculations"}], "energy_above_that_mixture_meV_per_atom": 99}, "structure": {"cell": {"a": 5.164}, "sites": [["Ta", "6f", 0.2489, 0, 0.5], ["Al", "1a", 0, 0, 0], ["Ge", "1b", 0.5, 0.5, 0.5]], "relaxed_in": "r²SCAN", "before_relaxation": {"source": "a guess, made by putting other elements into another crystal's structure, and relaxing or resizing it with learned potentials", "space_group": "Pm-3", "cell": {"a": 5.167}, "sites": [["Ta", "6f", 0.2494, 0, 0.5], ["Al", "1a", 0, 0, 0], ["Ge", "1b", 0.5, 0.5, 0.5]]}}, "notes_on_the_results": {"notes": ["The relaxed crystal is itself among the listed phases, one built by analogy with a form of V₆AlGe.", "No lower state came from starting with parallel or opposed spins."]}, "run_times": {"relaxation_and_ground_state": ["The learned potential PET-MAD, first guess at the structure, which DFT may not use (8 atoms): 18 s on 4 vCPUs (AMD EPYC).", "r²SCAN single point, 9 runs (8 atoms): from 6 s (256 k-points, light settings) to 34 s (250 k-points, spin-polarised, light settings) on 4 vCPUs (Intel Xeon), summing to 2.3 min.", "r²SCAN single point, 3 runs (16 atoms, spin-polarised, light settings): from 5 s to 14 s (both of those: 5×5×5 k-mesh) on 16 vCPUs, summing to 27 s.", "r²SCAN relaxation (8 atoms, 250 k-points, 4 steps): 12 s on 4 vCPUs (Intel Xeon).", "r²SCAN single point with band energies (8 atoms, 432 k-points, bands at 100 k-points): 20 s on 4 vCPUs (Intel Xeon).", "r²SCAN single point with density of states (8 atoms, 128 k-points, 1,024-point k-mesh for the density of states): 14 s on 4 vCPUs (Intel Xeon).", "r²SCAN+SOC single point with density of states (8 atoms, 128 k-points, 1,024-point k-mesh for the density of states): 19 s on 16 vCPUs (Intel Xeon).", "Together these used 26 vCPU-minutes."]}}